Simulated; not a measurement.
{"formula": "Ba2V2Te2O11", "space_group": "P2_1/m", "property": "relaxed structure and ground state", "method": {"name": "optB86b-vdW", "program": "VASP 6.6.1", "in_general": "The crystal is relaxed with density functional theory in VASP, a plane-wave PAW code, using optB86b-vdW, a nonlocal van der Waals functional, with spin. DFT starts from a learned potential's guess (PET-MAD or PET-OMat) where that lies near the starting structure, and from the starting structure too where the guess goes far. A few collinear magnetic orders are tried wherever a moment survives, and the relaxation keeps the starting symmetry unless such an order lowers it. All this is at 0 K, for perfectly ordered crystals, without zero-point energy, spin–orbit coupling or a Hubbard U. VASP gives the energies, forces and stresses, and our own optimiser moves the atoms and the cell, with the stress corrected for the finite cutoff."}, "structure": {"cell": {"a": 7.465, "b": 7.674, "c": 9.561, "beta": 93.62}, "sites": [["Ba", "2e", 0.1269, 0.25, 0.3579], ["Ba", "2e", 0.8694, 0.25, 0.9275], ["V", "2e", 0.3911, 0.25, 0.078], ["V", "2e", 0.6818, 0.25, 0.5166], ["Te", "4f", 0.293, 0.0337, 0.7378], ["O", "2e", 0.193, 0.25, 0.6463], ["O", "2e", 0.348, 0.25, 0.8906], ["O", "2e", 0.4824, 0.25, 0.4302], ["O", "2e", 0.6199, 0.25, 0.1251], ["O", "2e", 0.6639, 0.25, 0.6884], ["O", "4f", 0.0811, 0.5199, 0.8216], ["O", "4f", 0.1943, 0.567, 0.5446], ["O", "4f", 0.2961, 0.0733, 0.144]], "relaxed_in": "optB86b-vdW", "starting_structure": "a measured one from the Crystallography Open Database", "before_relaxation": {"space_group": "P2_1/m", "cell": {"a": 7.508, "b": 7.669, "c": 9.571, "beta": 93.57}, "sites": [["Ba", "2e", 0.128, 0.25, 0.3601], ["Ba", "2e", 0.8707, 0.25, 0.9299], ["V", "2e", 0.3898, 0.25, 0.077], ["V", "2e", 0.6846, 0.25, 0.5144], ["Te", "4f", 0.2884, 0.0362, 0.739], ["O", "2e", 0.1929, 0.25, 0.6481], ["O", "2e", 0.3382, 0.25, 0.8904], ["O", "2e", 0.4839, 0.25, 0.437], ["O", "2e", 0.6163, 0.25, 0.1204], ["O", "2e", 0.6766, 0.25, 0.6842], ["O", "4f", 0.0812, 0.5203, 0.8214], ["O", "4f", 0.1947, 0.5665, 0.5503], ["O", "4f", 0.2966, 0.0747, 0.1442]]}}, "values": {"volume_Å3_per_atom": 16.08, "density_g_per_cm3": 4.91, "formation_energy_eV_per_atom": -2.325, "band_gap_eV": 3.19, "least_direct_gap_eV": 3.19, "magnetic_order": "none"}, "measured": ["Measured at an unlisted temperature: a = 7.508 Å, b = 7.669 Å, c = 9.571 Å and β = 93.57° (Zhang et al., Inorganic Chemistry, 2010; COD 4317374). The relaxed volume is 0.6% smaller. In the measured cell, the relaxed fractional coordinates put every atom within 0.11 Å of its measured place."], "notes_on_the_results": {"notes": ["Relaxed Ba₂V₂Te₂O₁₁: space group P2_1/m, 34 atoms in the primitive cell, 16.08 Å³ per atom, 4.91 g/cm³", "Neighbours: Ba1 has 10 O at 2.70 to 3.04 Å. Ba2 has 8 O at 2.67 to 2.98 Å [1 more O at 3.61 Å]. V1 and V2 have 4 O at 1.66 to 1.80 Å [VO₄ tetrahedron, angles 103 to 113°]. Te has 4 O at 1.86 to 2.23 Å. O1 has 2 Te at 2.00 Å (112° apart) and 1 Ba at 2.77 Å. O2 has 1 V at 1.80 Å and 2 Te at 2.23 Å. O3, O4 and O5 have 1 V at 1.66 to 1.74 Å and 1 Ba at 2.67 to 2.73 Å. O6 has 1 Te at 1.86 Å and 3 Ba (1 at 2.83, 1 at 2.85 and 1 at 2.98 Å). O7 has 1 V at 1.80 Å, 1 Te at 2.09 Å (V–O–Te 115°) and 2 Ba at 2.98 and 3.04 Å. O8 has 1 V at 1.67 Å and 2 Ba at 2.82 and 2.84 Å. The shortest Ba–V distance is 3.42 Å.", "Formation energy: −2.325 eV per atom, from bcc Ba (space group Im-3m), bcc V (space group Im-3m), trigonal Te (space group P3_121) and O₂ molecules.", "Magnetism: no moments survive from a start with parallel spins.", "Band gap (optB86b-vdW): 3.19 eV, direct, at the zone-boundary point k = (0.5, 0, −0.5). The valence bands are as high at the zone-boundary point k = (0.5, 0, 0), to within 0.01 eV. Here k is in the reciprocal axes of the conventional cell."]}, "run_times": {"this_calculation": ["The learned potential PET-OMat, first guess at the structure, which DFT may not use (34 atoms): 14 s on 4 vCPUs (Intel Xeon).", "VASP, optB86b-vdW single point, 2 runs (34 atoms): 4.9 min (12 k-points, spin-polarised, light settings) and 11 min (40 k-points) on 32 vCPUs (AMD EPYC).", "The learned potential PET-OMat, finite-difference Hessian to precondition DFT's relaxation (34 atoms): 17 s on 4 vCPUs (AMD EPYC).", "VASP, optB86b-vdW relaxation (34 atoms, 12 k-points, 6 steps): 13 min on 32 vCPUs (AMD EPYC).", "VASP, optB86b-vdW single point with band energies (34 atoms, 3×3×3 k-mesh, bands at 76 k-points): 16 min on 32 vCPUs (Intel Xeon).", "Together these used 24 vCPU-hours."]}}